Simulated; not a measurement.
{"formula": "AgHfO(PO4)", "space_group": "C2/c", "property": "orbital make-up of the electronic states", "method": {"name": "r²SCAN, with Löwdin's projections of the states", "program": "our DFT code", "known_error": "In our tests on 61 crystals, our DFT code and VASP agreed within 0.05 eV on a centre and 1 point on a share nine times in ten, but another choice of orbitals often changes a share by 10 to 60% of itself, and typically moves a centre by 0.1 eV, or by 0.3 for an early metal's d and 0.7 for a metal's p."}, "notes": ["Our DFT code projects the states on free atoms' orbitals, made orthogonal by Löwdin's method, and our own script averages over energy, so counts and shares are approximate.", "A shell's centre is the mean energy of the middle 80% of its filled states, over all its element's atoms, and its marks are the means around their 10% and 90% points. Its count includes its share of the bonds, so a formally empty shell has one too.", "What a shell has below the lowest energy that is counted, as in the 2s bands of N, O and F, is left out, so its count can be short.", "Energies are from the valence-band top, and states are counted down to −12 eV. A shell may have gaps between its marks, so its centre is a mean and needn't be a level. Weight in a distant band can pull a mark far out, and the centre too.", "The shares of the highest filled and the lowest empty state are means over any states that are degenerate with them. Those within 0.3 eV can differ, since a flatter band nearby can outweigh that state.", "These states are calculated without spin–orbit coupling, which would split Hf 5d.", "The remaining notes are on the crystal's structure and ground state.", "r²SCAN puts Cu's and Ag's filled d levels too high, so such a compound's gap is typically 0.8 to 1.5 eV too narrow, and can close."], "caution": "Some of these results are doubtful; see the notes after them.", "structure": {"cell": {"a": 7.111, "b": 8.708, "c": 7.606, "beta": 117.04}, "sites": [["Ag", "4e", 0, 0.3264, 0.25], ["Hf", "4a", 0, 0, 0], ["P", "4e", 0, 0.6758, 0.25], ["O", "4e", 0, 0.0743, 0.25], ["O", "8f", 0.0737, 0.2227, 0.6275], ["O", "8f", 0.1805, 0.431, 0.887]], "relaxed_in": "r²SCAN", "starting_structure": "a calculated one from the Alexandria database"}, "values": {"filled_shells": {"Ag 4d": {"electrons_per_atom": 9.9, "centre_eV": -1.32, "lower_mark_eV": -3.2, "upper_mark_eV": -0.3}, "Hf 5d": {"electrons_per_atom": 1.7, "centre_eV": -4.44, "lower_mark_eV": -7.7, "upper_mark_eV": -1.7}, "P 3p": {"electrons_per_atom": 1.0, "centre_eV": -6.42, "lower_mark_eV": -7.2, "upper_mark_eV": -3.5}, "O 2p": {"electrons_per_atom": 5.0, "centre_eV": -3.79, "lower_mark_eV": -7.2, "upper_mark_eV": -1.3}}, "shares_within_0.3_eV_of_the_valence_band_top_percent": {"Ag 4d": 57, "O 2p": 35, "Hf 5d": 2, "the rest": 5}, "shares_within_0.3_eV_of_the_conduction_band_bottom_percent": {"O 2p": 6, "Ag 4d": 3, "Hf 5d": 3, "the rest": 88}, "shares_of_the_highest_filled_state_percent": {"Ag 4d": 56, "O 2p": 38, "the rest": 6}, "shares_of_the_lowest_empty_state_percent": {"O 2p": 4, "Ag 4d": 3, "Hf 5d": 2, "the rest": 90}}, "ground_state": {"method": "r²SCAN", "program": "our DFT code", "energy_above_hull_meV_per_atom": 41, "magnetic_order": "none"}, "notes_on_the_results": {"notes": ["The rest of the states lies in shells that aren't named, such as most elements' outer s, or in no orbital, as between the atoms. At the conduction-band bottom it is so large that the named shells are a poor description. Most metals' empty p shells aren't projected on, so their neighbours' counts and shares take in part of that weight."]}, "run_times": {"this_property": ["Our DFT code, r²SCAN single point with density of states (16 atoms, 100 k-points, 968-point k-mesh for the density of states): 30 s on 16 vCPUs (AMD EPYC)."]}}